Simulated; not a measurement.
{"formula": "ZrO2", "space_group": "Pnma", "property": "refractive index and optical absorption", "method": {"name": "r²SCAN by independent particles, moved to HSE06's gap, without excitons, local fields, phonons or spin–orbit coupling", "program": "dft", "known_error": "In our tests on 54 crystals with direct gaps over 1.2 eV, it missed the refractive index measured below the gap by 3% on average, while Abbe numbers were about a quarter too high, and absorption near the edge was often only half the measured."}, "notes": ["Coordinates of k are in the reciprocal axes of the conventional cell.", "The remaining notes are on the crystal's structure and ground state.", "The gap in r²SCAN is typically 20 to 30% too narrow, by our tests."], "values": {"refractive_index_at_long_wavelengths": 2.14, "electronic_permittivity": 4.6, "refractive_index_at_589_nm": 2.19, "refractive_index_at_589_nm_by_polarisation": {"along a": 2.14, "along b": 2.22, "along c": 2.2}, "birefringence_at_long_wavelengths": 0.073, "birefringence_at_589_nm": 0.078, "abbe_number": 40, "onset_of_direct_absorption_at_1_per_μm_eV": 5.54, "onset_above_band_gap_eV": 0.42, "onset_of_direct_absorption_at_10_per_μm_eV": 6.1, "direct_absorption_at_589_nm_per_μm": 0, "efficiency_of_an_ideal_solar_cell_0.5_μm_thick_by_direct_absorption_percent": 0.0}, "measured": ["Measured on ZrO2 (phase not stated): electronic permittivity 4.8 (refractive index squared).", "Measured on ZrO2 (phase not stated): electronic permittivity 4.8 (from refractive index squared).", "Measured on ZrO2 (phase not stated): refractive index 2.19 (average index).", "Measured on ZrO2 (phase not stated): refractive index 2.05.", "Measured on ZrO2 (phase not stated): refractive index 2.19.", "Measured on ZrO2 (cubic, Fm-3m): refractive index 2.15 (single crystal, at 589 nm).", "Measured on ZrO2 (phase not stated): refractive index 2.13.", "Measured on ZrO2 (phase not stated): refractive index 2.2 (mean index).", "Measured on ZrO2 (phase not stated): refractive index 2.2 (at 633 nm).", "Measured on ZrO2 (baddeleyite, P21/c): size of the birefringence 0.07 (greatest minus least index).", "Measured on ZrO2 (baddeleyite, P21/c): size of the birefringence 0.07 (single crystal, at 589 nm)."], "structure": {"cell": {"a": 10.404, "b": 3.487, "c": 3.771}, "sites": [["Zr", "4c", 0.1198, 0.25, 0.2513], ["O", "4c", 0.0275, 0.25, 0.7412], ["O", "4c", 0.2841, 0.25, 0.6131]], "relaxed_in": "r²SCAN", "starting_structure": "a calculated one from the Materials Project"}, "ground_state": {"method": "r²SCAN", "program": "dft", "energy_above_hull_meV_per_atom": 29, "magnetic_order": "none"}, "notes_on_the_results": {"notes": ["Every transition is moved up by 1.12 eV, which makes the least direct gap 5.46 eV, as in HSE06. The band gap in HSE06 is 5.12 eV, and without phonons nothing is absorbed between the two.", "The transition across r²SCAN's least direct gap, at a point near k = (0.28, 0.23, 0), is weak: its Kane energy 2|p|²/m is 0.01 eV, as a mean over polarisations (0.00 along a, 0.03 along b and 0.00 along c). The first transition at that point whose mean Kane energy is 1 eV or more lies 1.79 eV higher.", "Some polarisation reaches 1 per μm at 5.52 eV, and at 5.60 eV all of them do, a spread of 0.09 eV. By axis, it is first reached at 5.53 eV along a, 5.52 eV along b and 5.60 eV along c.", "Up to 12 eV, the mean ε₂, smoothed by 0.1 eV, has peaks of 6.3 at 7.3 eV and 8.4 at 9.9 eV.", "The onsets share the error of HSE06's gap. In our tests on crystals other than halides to which it gave 4 to 6 eV, HSE06 missed 14 measured band gaps by 0.4 eV on average, nearly always too narrow, and 28 edges of absorption by as much, either way.", "The remaining notes are on the crystal's structure and ground state.", "The crystal lies 29 meV per atom above another structure of this formula, a measured one (COD 2300296) in space group P2_1/c."]}, "run_times": {"this_property": ["HSE06 single point with band energies (12 atoms, 36 k-points, bands at 7 k-points): 14 s on 16 vCPUs (Intel Xeon).", "r²SCAN single point with independent-particle optics (12 atoms, 120 k-points, 101 bands, k·p interpolation between the k-points): 51 s on 4 vCPUs (Intel Xeon).", "r²SCAN single point with independent-particle optics (12 atoms, 120 k-points, 1 k-point for the optics, 40 empty bands): 17 s on 4 vCPUs (Intel Xeon).", "Together these used 8.3 vCPU-minutes."]}}